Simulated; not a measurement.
{"formula": "Cs3PtH5", "space_group": "P4/mbm", "property": "electronic permittivity and Born charges", "method": {"name": "HSE06 perturbation theory, with the ions held, on the structure from r²SCAN", "program": "dft", "known_error": "In our tests of HSE06 on 19 crystals without moments, the electronic permittivity was typically 2% from the measured one, and at worst 35% too low."}, "notes": ["The indices and the reflectance, at normal incidence, hold well below the gap and above the vibrations, and the polarisability is by Clausius and Mossotti's relation. A single permittivity is a mean over directions, and the single index and the reflectance follow from the mean electronic permittivity. The principal indices are listed lowest first, and the birefringence is their spread.", "Tensors have x along a and y in the plane of a and b, and a Born tensor is that of the atom at its site's listed position, with a row for each direction of the field. An element's sites are numbered in the structure's order.", "The structure's stability wasn't tested in HSE06.", "The values leave out spin–orbit coupling.", "The remaining notes are on the crystal's structure and ground state.", "The gap in r²SCAN is typically 20 to 30% too narrow, by our tests."], "caution": "Some of these results are doubtful; see the notes after them.", "values": {"electronic_permittivity": 3.14, "refractive_index": 1.77, "principal_refractive_indices": [1.755, 1.755, 1.808], "birefringence": 0.053, "reflectance_below_the_gap": 0.078, "electronic_polarisability_Å3_per_formula_unit": 20.6, "electronic_permittivity_tensor": [[3.08, 0, 0], [0, 3.08, 0], [0, 0, 3.27]], "born_charges_e": [{"site": "Cs1", "mean": 1.25, "tensor": [[1.31, -0.02, 0], [0.02, 1.31, 0], [0, 0, 1.13]]}, {"site": "Cs2", "mean": 1.2, "tensor": [[1.14, 0.08, 0], [0.08, 1.14, 0], [0, 0, 1.32]]}, {"site": "Pt", "mean": -0.79, "tensor": [[-1.09, -0.93, 0], [-0.93, -1.09, 0], [0, 0, -0.2]]}, {"site": "H1", "mean": -1.11, "tensor": [[-1.1, 0.06, 0], [-0.06, -1.1, 0], [0, 0, -1.13]]}, {"site": "H2", "mean": -0.44, "tensor": [[-0.35, -0.19, 0.42], [-0.19, -0.35, 0.42], [0.46, 0.46, -0.61]]}]}, "structure": {"cell": {"a": 8.142, "c": 6.247}, "sites": [["Cs", "2a", 0, 0, 0], ["Cs", "4h", 0.1839, 0.6839, 0.5], ["Pt", "2d", 0, 0.5, 0], ["H", "2b", 0, 0, 0.5], ["H", "8k", 0.3975, 0.8975, 0.1844]], "relaxed_in": "r²SCAN", "starting_structure": "a calculated one from the Materials Project"}, "ground_state": {"method": "r²SCAN", "program": "dft", "energy_above_hull_meV_per_atom": 3, "magnetic_order": "none"}, "notes_on_the_results": {"notes": ["Those differ slightly, which adds to the error of any difference between the runs, and can by itself fail a check.", "The field's k-mesh was a little too coarse. So HSE06's response is corrected by two thirds of the change that r²SCAN shows from that mesh to a converged one, since HSE06's electronic permittivity changed by about that share in our tests. Uncorrected, the mean electronic permittivity is 3.11."]}, "run_times": {"this_property": ["HSE06 single point (18 atoms, 8 k-points): 11 s on 16 vCPUs (AMD EPYC).", "HSE06 DFPT permittivity and Born charges with their ground state (18 atoms, 8 k-points): 5.0 min on 16 vCPUs (AMD EPYC).", "r²SCAN DFPT permittivity and Born charges with their ground state (18 atoms, 8 k-points): 73 s on 4 vCPUs (AMD EPYC).", "r²SCAN DFPT permittivity and Born charges with their ground state (18 atoms, 24 k-points, further k-points of its own for the field's response): 16 s on 16 vCPUs (AMD EPYC).", "Together these used 91 vCPU-minutes."]}}